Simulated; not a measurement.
{"reaction": "In(acnac)3 → In(acnac)2 + acnac", "what": "Loss of acnac from tris(4-methylamino-3-penten-2-onato)indium as a radical, in the gas", "ligands": {"acnac": "4-methylamino-3-penten-2-onato"}, "about": "Each species is calculated as one uncharged molecule in vacuum, in its lowest form found, whatever its form in a real solid, liquid or vapour. Molecules are chosen to fill series, and some have never been made.", "series": ["Loss of acnac from M(acnac)3 as a radical, in the gas", "Loss of X from InX3 as a radical, in the gas"], "method": {"program": "The DFT code, in Gaussian basis sets, with all electrons and scalar relativity (X2C).", "structures": "Shapes, conformers and spins were searched with the learned potential OrbMol-v2. The lowest few of each spin were then relaxed in PBE0-D3(BJ), which also gave the harmonic vibrations. That used x2c-TZVPPall on C and H, and the energies' basis on other atoms.", "energies": "Single points on those structures, each with a search for lower electronic states, in x2c-TZVPPall (quadruple zeta from K on) with added diffuse functions, and with no counterpoise correction. Open shells are unrestricted, and so is a singlet where that lowers it. Each species has the spin that is lowest in ωB97M-V, which is the main method. ωB97M(2) is a double hybrid.", "thermal_terms": "An ideal gas at 1 bar, of rigid rotors with PBE0-D3(BJ)'s unscaled harmonic vibrations. The entropy of modes under about 100 cm⁻¹ is damped by Grimme's formula. Only one conformer counts, so entropies and free energies of floppy molecules are rough. All the methods share these terms, and the spin–orbit shift.", "charges_and_bond_orders": "Intrinsic charges and spin populations come from the DFT code's own form of intrinsic atomic orbitals, and bond orders are Wiberg–Mayer indices in similar orbitals.", "spin_orbit_coupling": "Its shift is that of self-consistent two-component PBE0, in a triple-zeta basis with spin–orbit core potentials on heavy atoms. A light degenerate radical has its first-order lowering instead, and a free F, Cl or Br atom has its hydride's shift plus that lowering (an atom's from the DFT code's built-in PBE atom)."}, "check_against_measurements": "This reaction counts as unchecked, as the check had too few cases like it. On 36 measured main-group bond enthalpies (nearly all to H, halogens or alkyls, and none of them to Ga or In), ωB97M-V is off by a mean of 10 kJ/mol (3.1%), and passes the marks that were set beforehand.", "check_of_the_search": "Of 139 random reactions that were searched again, with 2.5 times the effort and other random starts, 0 of 263 species and 2 of 32 saddles came out over 4 kJ/mol lower. The largest fall in a barrier was 41 kJ/mol (13%). The reaction enthalpies moved by a mean of 0.1 kJ/mol (0.04%). That leaves out 1 whose repeat hadn't ended.", "products_less_reactants": {"enthalpy_at_298_K_kJ_per_mol": {"ωB97M-V": 367.2, "PBE0-D3(BJ)": 344.6, "r²SCAN-D4": 343.6, "ωB97M(2)": 372.4}, "agreement": "The 4 values agree on its sign. They span 29 kJ/mol, or 8% of ωB97M-V's.", "its_parts_kJ_per_mol": {"ωB97M-V electronic energy": 379.4, "spin–orbit shift": -0.1, "PBE0-D3(BJ) zero-point energy": -14.6, "heating to 298 K": 2.5}, "PBE0-D3(BJ)_entropy_at_298_K_J_per_mol_K": 240, "ωB97M-V_Gibbs_energy_at_1_bar_kJ_per_mol": {"298 K": 296, "500 K": 247, "700 K": 200}, "D3(BJ)_dispersion's_part_of_PBE0's_value_kJ_per_mol": 43.2}, "the_broken_bond_in_PBE0-D3(BJ)": {"ligand": "acnac", "binds": "by 2 of its 2 possible donor atoms", "distances_Å": {"In–N": 2.231, "In–O": 2.181}, "sum_of_those_bonds'_orders": 0.79, "ligand's_intrinsic_charge_e": -0.42, "ligand's_Bader_charge_e": -0.68, "electronic_energy_to_part_the_unrelaxed_fragments_kJ_per_mol": 418, "their_relaxation_afterwards_kJ_per_mol": {"the rest": -9, "the ligand": -54}}, "ceilings_on_the_rate": {"method": "A rough ceiling, as no path was searched: the equilibrium constant, times the rate at which the two products would rejoin if every collision of hard spheres 5 Å across did so, and at most kT/h. A barrier to rejoining, a change of spin or the need to line up makes the real rate lower, perhaps by powers of ten. It's the forward rate alone, in the high-pressure limit, so a small molecule at a reactor's pressure can be far slower, and a surface far faster. The rates aren't checked against measurements, and an error of 10 kJ/mol changes one 8-fold at 300 °C. The methods share their entropies, whose error can be tenfold too, and isn't in the spread.", "200 °C": {"log10_of_the_rate_per_s": {"ωB97M-V": -18.4, "PBE0-D3(BJ)": -15.9, "r²SCAN-D4": -15.8, "ωB97M(2)": -19.0}, "spread_across_methods_in_powers_of_ten": 3.2, "in_ωB97M-V": {"set_by": "the products' parting", "ΔH_kJ_per_mol": 366, "log10_of_the_prefactor_of_exp(−ΔH/RT)_per_s": 22.0}}, "300 °C": {"log10_of_the_rate_per_s": {"ωB97M-V": -11.4, "PBE0-D3(BJ)": -9.3, "r²SCAN-D4": -9.2, "ωB97M(2)": -11.9}, "spread_across_methods_in_powers_of_ten": 2.6, "in_ωB97M-V": {"set_by": "the products' parting", "ΔH_kJ_per_mol": 365, "log10_of_the_prefactor_of_exp(−ΔH/RT)_per_s": 21.8}}, "400 °C": {"log10_of_the_rate_per_s": {"ωB97M-V": -6.5, "PBE0-D3(BJ)": -4.7, "r²SCAN-D4": -4.7, "ωB97M(2)": -6.9}, "spread_across_methods_in_powers_of_ten": 2.2, "in_ωB97M-V": {"set_by": "the products' parting", "ΔH_kJ_per_mol": 364, "log10_of_the_prefactor_of_exp(−ΔH/RT)_per_s": 21.7}}}, "species": [{"species": "In(acnac)3", "name": "tris(4-methylamino-3-penten-2-onato)indium", "formula": "C18H30InN3O3", "spin": "singlet", "starts_relaxed": {"by the learned potential": 32, "by DFT, until clearly higher": 2}, "in_PBE0-D3(BJ)": {"bonds_to_the_centre": [{"ligand": "acnac", "count": 2, "binds": "by 2 of its 2 possible donor atoms", "distances_Å": {"In–N": 2.206, "In–O": 2.147}, "sum_of_those_bonds'_orders": 0.85, "ligand's_intrinsic_charge_e": -0.39}, {"ligand": "acnac", "count": 1, "binds": "by 2 of its 2 possible donor atoms", "distances_Å": {"In–N": 2.231, "In–O": 2.181}, "sum_of_those_bonds'_orders": 0.79, "ligand's_intrinsic_charge_e": -0.42}], "angles_degrees": {"N–In–N": [93, 96, 169], "N–In–O": [82, 85, 86, 87, 88, 91, 92, 96, 166], "O–In–O": [85, 103, 172]}, "centre's_charge_e": {"intrinsic": 1.2, "Bader": 1.96}, "dipole_moment_D": 2.35, "highest_filled_level_eV": -5.65, "orbital_gap_eV": 4.91, "zero_point_energy_kJ_per_mol": 1208.4, "entropy_at_298_K_J_per_mol_K": 800, "strongest_harmonic_infrared_bands_[cm⁻¹,km/mol]": [[1462, 262], [1544, 248], [1572, 464], [1579, 1100], [1650, 1050]], "atoms_Å": "In 0.000 0.000 0.000; C -1.271 -3.717 -2.200; C -0.883 -2.297 -1.896; N -0.177 -2.037 -0.827; C 0.287 -3.125 0.004; C -1.308 -1.318 -2.825; C -0.932 0.017 -2.879; C -1.413 0.859 -4.025; O -0.184 0.625 -2.046; H -1.946 -3.763 -3.052; H -0.387 -4.315 -2.432; H -1.755 -4.180 -1.338; H 0.768 -3.914 -0.580; H -0.531 -3.576 0.580; H 1.024 -2.742 0.707; H -1.936 -1.671 -3.631; H -1.996 0.293 -4.749; H -0.553 1.312 -4.523; H -2.023 1.675 -3.630; C -1.411 -2.165 3.712; C -1.403 -1.395 2.421; N -0.353 -0.687 2.093; C 0.750 -0.577 3.023; C -2.576 -1.477 1.633; C -2.910 -0.661 0.560; C -4.266 -0.800 -0.070; O -2.168 0.238 0.051; H -2.288 -2.805 3.778; H -1.426 -1.482 4.565; H -0.513 -2.779 3.810; H 1.351 -1.494 3.064; H 0.414 -0.351 4.038; H 1.410 0.228 2.703; H -3.333 -2.170 1.970; H -4.133 -1.046 -1.126; H -4.781 0.162 -0.027; H -4.880 -1.561 0.409; C 1.826 4.031 1.024; C 1.664 2.561 0.757; N 0.471 2.085 0.516; C -0.656 2.996 0.475; C 2.858 1.796 0.783; C 3.025 0.450 0.503; C 4.409 -0.133 0.543; O 2.108 -0.383 0.208; H 1.218 4.341 1.877; H 1.486 4.615 0.166; H 2.864 4.282 1.226; H -1.566 2.431 0.288; H -0.782 3.535 1.419; H -0.548 3.736 -0.325; H 3.759 2.347 1.011; H 5.168 0.601 0.808; H 4.432 -0.954 1.263; H 4.643 -0.559 -0.435"}}, {"species": "In(acnac)2", "name": "bis(4-methylamino-3-penten-2-onato)indium", "formula": "C12H20InN2O2", "spin": "doublet", "⟨S²⟩_in_ωB97M-V": 0.753, "starts_relaxed": {"by the learned potential": 32, "by DFT, until clearly higher": 3}, "in_PBE0-D3(BJ)": {"bonds_to_the_centre": [{"ligand": "acnac", "count": 2, "binds": "by 2 of its 2 possible donor atoms", "distances_Å": {"In–N": 2.257, "In–O": 2.153}, "sum_of_those_bonds'_orders": 0.92, "ligand's_intrinsic_charge_e": -0.38}], "angles_degrees": {"N–In–N": [156], "N–In–O": [83, 84], "O–In–O": [116]}, "centre's_charge_e": {"intrinsic": 0.76, "Bader": 1.29}, "centre's_intrinsic_spin_population": 0.75, "dipole_moment_D": 0.29, "highest_filled_level_eV": -4.54, "orbital_gap_eV": 2.68, "zero_point_energy_kJ_per_mol": 802.7, "entropy_at_298_K_J_per_mol_K": 635, "strongest_harmonic_infrared_bands_[cm⁻¹,km/mol]": [[1460, 235], [1526, 266], [1575, 1020], [1652, 723], [3016, 128]], "atoms_Å": "In 0.000 0.000 0.000; C 1.048 3.603 2.655; C 0.969 2.667 1.482; N 0.455 1.478 1.643; C -0.023 1.082 2.950; C 1.492 3.156 0.258; C 1.625 2.482 -0.942; C 2.281 3.180 -2.099; O 1.255 1.285 -1.189; H 1.664 3.174 3.449; H 0.058 3.775 3.082; H 1.475 4.560 2.366; H 0.774 1.109 3.700; H -0.841 1.718 3.305; H -0.384 0.057 2.903; H 1.870 4.168 0.279; H 3.150 2.601 -2.418; H 1.588 3.208 -2.943; H 2.593 4.194 -1.856; C 0.999 -3.687 -2.558; C 0.885 -2.743 -1.394; N 0.482 -1.518 -1.598; C 0.163 -1.090 -2.943; C 1.251 -3.268 -0.129; C 1.325 -2.601 1.081; C 1.814 -3.344 2.291; O 1.030 -1.377 1.296; H 1.319 -4.674 -2.234; H 0.043 -3.781 -3.077; H 1.720 -3.311 -3.288; H -0.668 -1.659 -3.374; H 1.022 -1.185 -3.615; H -0.116 -0.038 -2.926; H 1.547 -4.306 -0.119; H 2.693 -2.834 2.691; H 1.046 -3.315 3.066; H 2.068 -4.380 2.073"}}, {"species": "acnac", "name": "the neutral radical of the 4-methylamino-3-penten-2-onato ligand", "formula": "C6H10NO", "smiles": "C[N]C(C)=CC(C)=O", "spin": "doublet", "⟨S²⟩_in_ωB97M-V": 0.788}], "run_times": ["search over shapes, conformers and spins, with the learned potential OrbMol-v2, 3 runs (18 to 55 atoms): 53 to 659 s each on 4 vCPUs (AMD EPYC, Intel Xeon).", "PBE0-D3(BJ) relaxations and vibrations, in the DFT code (55 atoms): 1,156 s on 32 vCPUs (AMD EPYC).", "single points in four functionals, with PBE0's charges and bond orders, in the DFT code (55 atoms): 475 s on 32 vCPUs (AMD EPYC).", "PBE0-D3(BJ) relaxations and vibrations, in the DFT code (37 atoms): 1,886 s on 16 vCPUs (AMD EPYC).", "single points in four functionals, with PBE0's charges and bond orders, in the DFT code (37 atoms): 334 s on 16 vCPUs (AMD EPYC).", "PBE0-D3(BJ) relaxations and vibrations, in the DFT code (18 atoms): 93 s on 8 vCPUs (AMD EPYC).", "single points in four functionals, with PBE0's charges and bond orders, in the DFT code (18 atoms): 47 s on 8 vCPUs (AMD EPYC).", "PBE0 single points without and with spin–orbit coupling, in the DFT code, 2 runs (37 to 55 atoms): 78 to 417 s each on 16 vCPUs (AMD EPYC).", "PBE0 single points without and with spin–orbit coupling, in the DFT code (18 atoms): 147 s on 4 vCPUs (AMD EPYC).", "PBE0-D3(BJ) single points of the two unrelaxed fragments, in the DFT code (37 atoms): 34 s on 16 vCPUs (Intel Xeon)."]}